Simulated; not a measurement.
{"formula": "Co3Al4", "space_group": "R-3m", "property": "Bader charges", "method": {"name": "r²SCAN, with Bader's analysis of the density", "program": "our DFT code", "known_error": "In our tests on over 100 crystals, our DFT code's and VASP's mean charges of an element differed by 0.01 e in the median, and by about 0.3 e at most, in perchlorates, where our DFT code's match a calculation with all the electrons."}, "notes": ["Sites are numbered by element in the order of the structure's list, and are given only where an element's atoms differ by 0.05 e or more.", "A Bader charge is not an oxidation state: in a salt it's usually smaller, and in an alloy it also counts how the atoms share the space.", "Our own script averages the atoms' charges, and gives any maximum of the density on a bond between two like atoms of a non-metal or metalloid to those atoms.", "Electrons between the atoms, as in an electride, count as an atom's unless the density has a maximum there.", "The remaining notes are on the crystal's structure and ground state.", "r²SCAN puts the magnetic metals Cr, Fe and Co too low in energy beside many of their compounds, so one that has been made can seem unstable, most of all where that element is among its competing phases."], "caution": "The crystal's structure or ground state is in some doubt; see the notes after the results.", "structure": {"cell": {"a": 4.003, "c": 19.221}, "sites": [["Co", "3a", 0, 0, 0], ["Co", "6c", 0, 0, 0.2546], ["Al", "6c", 0, 0, 0.1285], ["Al", "6c", 0, 0, 0.3805]], "relaxed_in": "r²SCAN", "starting_structure": "a calculated one from the Alexandria database"}, "values": {"mean_charges_e": {"Co": -2.44, "Al": 1.83}, "charges_of_unlike_sites_e": {"Co1": -1.68, "Co2": -2.83, "Al1": 1.78, "Al2": 1.89}, "mean_basin_volumes_Å3": {"Co": 20.9, "Al": 6.5}}, "ground_state": {"method": "r²SCAN", "program": "our DFT code", "energy_above_hull_meV_per_atom": 99, "magnetic_order": "antiferromagnetic", "kind_of_order_is_decided_in_this_method": false}, "notes_on_the_results": {"notes": ["The remaining notes are on the crystal's structure and ground state.", "The magnetic order is undecided, since the lowest states are too close to rank with confidence. DFT often gives a metal weak moments that the real one lacks, so this one's may not be real."]}, "run_times": {"this_property": ["Our DFT code, r²SCAN single point with Bader charges (14 atoms, 648 k-points, spin-polarised): 62 s on 16 vCPUs (AMD EPYC)."]}}